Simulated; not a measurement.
{"formula": "Sr8RhGa2", "space_group": "C2/m", "property": "Bader charges", "method": {"name": "r²SCAN, with Bader's analysis of the density", "program": "our DFT code", "known_error": "In our tests on over 100 crystals, our DFT code's and VASP's mean charges of an element differed by 0.01 e in the median, and by about 0.3 e at most, in perchlorates, where our DFT code's match a calculation with all the electrons."}, "notes": ["Sites are numbered by element in the order of the structure's list, and are given only where an element's atoms differ by 0.05 e or more.", "A Bader charge is not an oxidation state: in a salt it's usually smaller, and in an alloy it also counts how the atoms share the space.", "Our own script averages the atoms' charges, and gives any maximum of the density on a bond between two like atoms of a non-metal or metalloid to those atoms.", "The remaining notes are on the crystal's structure and ground state.", "r²SCAN can give a metal moments that are too large, or that the real one lacks, and can choose the wrong order."], "caution": "Some of these results are doubtful; see the notes after them.", "structure": {"cell": {"a": 19.743, "b": 5.629, "c": 7.601, "beta": 108.07}, "sites": [["Sr", "4i", 0.0921, 0, 0.4151], ["Sr", "4i", 0.1599, 0, 0.9558], ["Sr", "4i", 0.2909, 0, 0.6904], ["Sr", "4i", 0.4677, 0, 0.195], ["Rh", "2a", 0, 0, 0], ["Ga", "4i", 0.3164, 0, 0.291]], "relaxed_in": "r²SCAN", "starting_structure": "a calculated one from the Alexandria database"}, "values": {"mean_charges_e": null}, "ground_state": {"method": "r²SCAN", "program": "our DFT code", "energy_above_hull_meV_per_atom": 88, "magnetic_order": "antiferromagnetic"}, "notes_on_the_results": {"notes": ["A run for this analysis departs from the ground state's: a moment differs by 0.41 μB. So one of the two isn't converged, or they are in different states. For that reason its figures, which follow, don't count as the crystal's values.", "Bader charges, in e, as each element's mean: Sr +1.06, Rh −3.11 and Ga −2.67.", "Where an element's atoms differ, their charges by site are: Sr1 +0.96, Sr2 +1.13, Sr3 +1.08 and Sr4 +1.06.", "The atoms' regions have mean volumes, in Å³, of: Sr 27.0, Rh 63.2 and Ga 61.2.", "The remaining notes are on the crystal's structure and ground state.", "The ground state leaves out spin–orbit coupling, which is strong on Rh, and can change or remove the moments, and with them the order and any gap."]}, "run_times": {"this_property": ["Our DFT code, r²SCAN single point with Bader charges, 2 runs (22 atoms, 140 k-points, spin-polarised): 4.3 to 5.9 min each on 16 vCPUs (AMD EPYC)."]}}